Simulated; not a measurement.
{"formula": "FeNiPd14", "space_group": "Amm2", "property": "relaxed structure and formation energy", "method": {"name": "r²SCAN", "program": "dft", "known_error": "On magnetic metals in our tests, it missed measured formation enthalpies by 0.08 eV per atom and volumes by 2% on average. Its competing phases and elements may have used any of our builds. Put on one zero, their energies agreed within 0.13 meV per atom in nine of ten, but about one magnetic run in fifty ended in another state."}, "notes": ["A learned potential took the relaxation's first steps, and DFT finished it. No distortion of lower symmetry was looked for, except any that an order of spins or orbitals brings, so the crystal may be unstable against one.", "The hull is built from a list of measured and predicted phases of these elements, in the same method. Most of those were relaxed by a learned potential and then loosely by DFT, which in a few left the potential's cell as it was.", "In our tests the cohesive energies of 22 transition metals missed by 0.4 eV per atom on average, and a compound carries its elements' errors in proportion.", "The states at the Fermi level are averaged over about 0.1 eV.", "A label such as Pd1 counts that element's sites, in the structure's order.", "The formation energy is relative to ferromagnetic bcc Fe, ferromagnetic fcc Ni and fcc Pd (ferromagnetic in r²SCAN, unlike the real metal; the moments lower that metal by about 10 meV per Pd atom).", "Our list of phases has no other structure of this formula, so none was compared.", "r²SCAN puts the magnetic metals Cr, Fe and Co too low in energy beside many of their compounds, so one that has been made can seem unstable, most of all where that element is among its competing phases. In our tests, the formation energies of CoSb, Co₂P, Zr₂Co, HfCo₂, FeGe, FeSi and Cr₃Si lay about 0.1 to 0.2 eV per atom above measured ones, but those of Pt's alloys with Cr or Fe (CrPt₃, FePt, FePt₃ and Fe₃Pt) lay about as far below.", "r²SCAN can give a metal moments that are too large, or that the real one lacks, and can choose the wrong order."], "structure": {"cell": {"a": 8.954, "b": 5.516, "c": 9.485}, "sites": [["Fe", "2a", 0, 0, 0], ["Ni", "2a", 0, 0, 0.4889], ["Pd", "2b", 0.5, 0, 0.3392], ["Pd", "2b", 0.5, 0, 0.8385], ["Pd", "4c", 0.2474, 0, 0.168], ["Pd", "4c", 0.2485, 0, 0.668], ["Pd", "4d", 0, 0.2492, 0.7412], ["Pd", "4e", 0.5, 0.2498, 0.0874], ["Pd", "8f", 0.2363, 0.2496, 0.9215]], "relaxed_in": "r²SCAN", "before_relaxation": {"source": "a calculated one from the Alexandria database", "space_group": "Amm2", "cell": {"a": 9.065, "b": 5.564, "c": 9.572}, "sites": [["Fe", "2a", 0, 0, 0], ["Ni", "2a", 0, 0, 0.4986], ["Pd", "2b", 0.5, 0, 0.3368], ["Pd", "2b", 0.5, 0, 0.8365], ["Pd", "4c", 0.2467, 0, 0.1662], ["Pd", "4c", 0.2475, 0, 0.6661], ["Pd", "4d", 0, 0.2496, 0.7443], ["Pd", "4e", 0.5, 0.25, 0.0855], ["Pd", "8f", 0.2383, 0.2496, 0.9195]]}}, "values": {"formation_energy_eV_per_atom": -0.03, "energy_above_hull_meV_per_atom": 34, "cohesive_energy_eV_per_atom": 4.2, "band_gap_eV": 0.0, "states_at_fermi_level_per_eV_per_atom": 0.97, "unenhanced_sommerfeld_coefficient_mJ_per_K2_per_mol_of_atoms": 2.29, "density_g_per_cm3": 11.37, "volume_Å3_per_atom": 14.64, "magnetic_order": "ferromagnetic", "kind_of_order_is_decided_in_this_method": true, "net_moment_μB_per_formula_unit": 9.34, "dimensions_of_bonding": 3, "is_polar": true, "nearest_neighbours_Å": {"Ni–Pd": 2.61, "Fe–Pd": 2.63, "Pd–Pd": 2.7}, "neighbours": {"Fe": "10 Pd at 2.63 to 2.81 Å and 2 Ni at 2.76 Å [anticuboctahedron]", "Ni": "10 Pd at 2.61 to 2.80 Å and 2 Fe at 2.76 Å [anticuboctahedron]", "Pd1, Pd2 and Pd6": "12 Pd at 2.73 to 2.84 Å [anticuboctahedron]", "Pd3": "11 Pd at 2.70 to 2.78 Å and 1 Fe at 2.73 Å [cuboctahedron]", "Pd4": "11 Pd at 2.71 to 2.77 Å and 1 Ni at 2.80 Å [cuboctahedron]", "Pd5": "2 Fe at 2.67 and 2.81 Å, 8 Pd at 2.70 to 2.77 Å and 2 Ni at 2.73 and 2.76 Å [anticuboctahedron]", "Pd7": "1 Ni at 2.61 Å, 1 Fe at 2.63 Å and 10 Pd at 2.72 to 2.84 Å [cuboctahedron]"}, "lowest_mixture_of_other_formulas": [{"formula": "FePd8", "space_group": "I4/mmm", "share_of_atoms": 0.562, "formation_energy_eV_per_atom": -0.104, "structure_is_from": "OQMD"}, {"formula": "NiPd3", "space_group": "P4/mmm", "share_of_atoms": 0.25, "formation_energy_eV_per_atom": -0.023, "structure_is_by_analogy": true}, {"formula": "Pd", "share_of_atoms": 0.188}], "energy_above_that_mixture_meV_per_atom": 34}, "run_times": {"relaxation_and_ground_state": ["The learned potential PET-OMat, first guess at the structure, which DFT may not use (16 atoms): 10 s on 4 vCPUs (AMD EPYC).", "r²SCAN single point, 2 runs (16 atoms): 32 s (180 k-points, light settings) and 33 s (48 k-points, spin-polarised) on 4 vCPUs (AMD EPYC).", "r²SCAN single point, 12 runs (spin-polarised): from 23 s (16 atoms, 240 k-points, light settings) to 3.0 min (32 atoms, 384 k-points) on 16 vCPUs, summing to 18 min.", "r²SCAN relaxation, 2 runs (spin-polarised, 5 steps): 38 s (16 atoms, 180 k-points) and 2.3 min (32 atoms, 96 k-points) on 16 vCPUs (AMD EPYC).", "r²SCAN single point with band energies (16 atoms, 1,008 k-points, bands at 188 k-points, spin-polarised): 2.4 min on 16 vCPUs (AMD EPYC).", "Together these used 6.3 vCPU-hours."]}}